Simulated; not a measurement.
{"fragment": "CH3CH2CH3", "formula": "C3H8", "face": "CoSi(100)", "about": "Part of a network of reactions for the thermal atomic layer deposition of CoSi on itself. The slab was cut from the crystal at rev-vdW-DF2's lattice (a = 4.419 Å), and is 7.5 Å thick, with its lowest 50% of atoms held and Co and Si outermost. In rev-vdW-DF2 it had the lowest surface energy, by only 1 to 3%, of 29 endings of 6 low-index faces that aren't polar, each in its smallest cell, at chemical potentials midway between those of the film's equilibria with its two neighbouring solids. In rev-vdW-DF2's tests of this slab with Cl, CO and an adatom, a finer k-mesh than the energies' moved an energy of adsorption by up to 0.008 eV (0.5%), a wider cell (where the site was the same) by 0.005 eV (0.3%), and more held layers by 0.01 eV (0.7%), where the percentages are of those energies' mean size. The clean slab has no moment in rev-vdW-DF2, but r²SCAN+rVV10 has a magnetic state that is 20 meV an atom lower, which isn't used.", "method": "Plane-wave PAW DFT. rev-vdW-DF2 made the structures and vibrations, from starts that learned potentials proposed, and r²SCAN+rVV10, optB88-vdW and RPBE are single points on those structures. optB88-vdW is close kin to rev-vdW-DF2, so their agreement shows little, and RPBE has no dispersion, so it binds large fragments too weakly. A star marks what is adsorbed. Each fragment is alone in its cell on a clean face, where a film that grows is crowded and rough. Energies are electronic, with no zero-point energy unless they say so. The slab is Co48Si48, with its lowest 48 atoms held, in a cell of 1.17 nm² by 25 Å, with a dipole correction. Its k-mesh is 2×2 shifted for structures and 3×3 for energies, which are extrapolated from a Gaussian smearing of 0.2 eV. Each energy had a search for lower electronic states. rev-vdW-DF2's also tested for a magnet, and the other methods have spin only where it found one. Free molecules and solids were relaxed in rev-vdW-DF2 too, in cells and meshes of their own, and each method has one cutoff for them and the slab. Atoms count as bonded within 1.22 times the sum of their covalent radii plus 0.1 Å, and hollows of different stacking aren't told apart. Wavenumbers are with the slab held still, so by the reduced mass the stretch of a bond to one of its atoms is too low, by up to about half where that atom is much the lighter.", "search": "The learned potential PET-MAD relaxed 112 starts, which were made by docking it at random sites. It then tried 64 changes to the lowest. Another learned potential relaxed 144 more starts. DFT relaxed 5 of the proposed structures.", "known_errors": ["Against 9 binding energies of H, O and small molecules on Ru, Rh and Ir, derived from measurements, the mean absolute error was 0.33 eV (29% of the mean size) in rev-vdW-DF2, 0.49 (43%) in r²SCAN+rVV10, 0.33 (29%) in optB88-vdW and 0.29 (25%) in RPBE. In rev-vdW-DF2, all of them were too strong. RPBE's error is mostly that of NH₃ and two alkanes, which it binds too weakly or not at all. In rev-vdW-DF2, 7 differences between them of over 0.2 eV (0.61 on average) were 25% off, and 100% had the right sign. So rev-vdW-DF2 missed our pass mark (0.2 eV and 25%, with differences under 50% off and 85% right in sign). Trends between faces are barely tested. No measured case had a halogen, a precursor or a large ligand, or was on Mo or a compound.", "A random 75 early fragments were searched again, about three times as hard and from another seed. In rev-vdW-DF2 that found a state over 0.1 eV lower (3% of a mean formation energy) in 6 of them, by at most 0.8 eV. The larger ones among them had had about 50 to 65 starts on PET-MAD, where later ones have 112."], "adsorption_energy_eV": {"reaction": "CH3CH2CH3(g) → CH3CH2CH3*", "rev-vdW-DF2": -0.48, "r²SCAN+rVV10": -0.54, "optB88-vdW": -0.54, "RPBE": 0.13, "range": "0.67 eV, 159% of their mean size (0.06 eV without RPBE)", "signs": "differ, but only by RPBE's"}, "formation_energy_eV": {"reaction": "3 CH4(g) → CH3CH2CH3* + 2 H2(g)", "rev-vdW-DF2": 0.85, "r²SCAN+rVV10": 0.97, "optB88-vdW": 0.79, "RPBE": 1.73, "range": "0.94 eV, 87% of their mean size (0.18 eV without RPBE)", "signs": "agree"}, "desorption": {"about": "Whole, by detailed balance with an ideal gas, assuming that every collision sticks with no barrier, on 15 sites a nm². It may react sooner. The adsorbate's atoms vibrate harmonically on a rigid slab, with imaginary modes and those under 50 cm⁻¹ raised to that, which understates the entropy of what is loosely bound.", "°C": [200, 300, 400], "rev-vdW-DF2_zero_point_change_on_adsorbing_eV": -0.02, "free_energy_of_adsorption_at_10_Pa_eV": {"rev-vdW-DF2": [0.59, 0.81, 1.02], "r²SCAN+rVV10": [0.53, 0.75, 0.96], "optB88-vdW": [0.53, 0.75, 0.96]}, "log10_rate_constant_per_s": {"rev-vdW-DF2": [10.4, 11.1, 11.7], "r²SCAN+rVV10": [9.7, 10.6, 11.2], "optB88-vdW": [9.7, 10.6, 11.2], "range": [0.7, 0.5, 0.5]}, "unbound_at_this_structure_or_too_weakly_bound_for_a_rate_in": ["RPBE"]}, "in_rev-vdW-DF2": {"bonded": "no bond to the slab", "bonds_to_the_slab_Å": "none, and the nearest contact is 1.87 Å", "own_bonds_Å": {"C1–C5": 1.52, "C5–C8": 1.52}, "bader_charge_e": 0.01, "bader_charges_e": {"C1": 0.03, "C5": 0.07, "C8": 0.03}, "work_function_eV": {"clean": 4.79, "with_it": 4.46}, "largest_move_of_a_slab_atom_Å": 0.04, "wavenumbers_cm-1": "20 34 46 87 105 124 223 276 370 686 851 865 902 1029 1138 1152 1168 1304 1324 1350 1368 1426 1431 1443 1447 2582 2922 2927 2957 2987 2996 3000 3004", "poses_and_their_eV_above_it_on_the_structures_mesh": [["no bond to the slab", 0.0], ["H to 1 Co", 0.0]], "structure_Å": "C1 0.00 0.00 3.26; H2 0.46 -0.93 2.89; H3 0.55 0.84 2.80; H4 0.15 0.06 4.35; C5 -1.48 0.07 2.92; H6 -1.59 -0.03 1.80; H7 -2.02 -0.80 3.33; C8 -2.15 1.37 3.34; H9 -3.21 1.41 3.05; H10 -1.64 2.24 2.87; H11 -2.09 1.50 4.43"}, "run_times": ["a search for a fragment's poses with the learned potential PET-MAD (107 atoms): 688 s on 16 vCPUs (Intel Xeon).", "relaxations with a learned potential, and not DFT (107 atoms): 9 s on one shared H100.", "rev-vdW-DF2 relaxation of a slab, 6 runs (96 to 107 atoms): 26 to 364 s each on 16 vCPUs (AMD EPYC).", "rev-vdW-DF2 single point on a slab, with a search for lower electronic states, 3 runs (96 to 107 atoms): 18 to 604 s each on 16 vCPUs (AMD EPYC).", "r²SCAN+rVV10 single point on a slab, with a search for lower electronic states, 2 runs (96 to 107 atoms): 173 to 229 s each on 16 vCPUs (AMD EPYC).", "optB88-vdW single point on a slab, with a search for lower electronic states, 2 runs (96 to 107 atoms): 42 to 78 s each on 16 vCPUs (AMD EPYC).", "RPBE single point on a slab, with a search for lower electronic states, 2 runs (96 to 107 atoms): 36 to 55 s each on 16 vCPUs (AMD EPYC).", "rev-vdW-DF2 force constants of an adsorbate by finite differences in the DFT code, 2 runs (107 atoms): 649 to 965 s each on 16 vCPUs (AMD EPYC)."]}